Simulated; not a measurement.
{"series": "cyclo[C(CHCH)CH(O)CHCHCHCH]*, on the clean faces of conductors", "what_changes": "the face", "about": "These values are gathered from the members' own records, and the series may have further members that aren't given here. A pair of members is compared in the methods that have both. The methods disagree on it if two put it in opposite orders, each by more than any stated margin, and it's otherwise too close to tell if one is within that margin. Signs are counted likewise. A percentage is null where the mean size is within the margin. Agreement between methods doesn't show that they're right.", "quantities": [{"quantity": "the energy of 8 CH4(g) + H2O(g) → cyclo[C(CHCH)CH(O)CHCHCHCH]* + 13.5 H2(g), in eV", "methods_and_checks": ["Plane-wave PAW DFT. rev-vdW-DF2 made the structures and vibrations, from starts that learned potentials proposed, and r²SCAN+rVV10, optB88-vdW and RPBE are single points on those structures. optB88-vdW is close kin to rev-vdW-DF2, so their agreement shows little, and RPBE has no dispersion, so it binds large fragments too weakly. A star marks what is adsorbed. Each fragment is alone in its cell on a clean face, where a film that grows is crowded and rough. Energies are electronic, with no zero-point energy unless they say so. Against 9 binding energies of H, O and small molecules on Ru, Rh and Ir, derived from measurements, the mean absolute error was 0.33 eV (29% of the mean size) in rev-vdW-DF2, 0.49 (43%) in r²SCAN+rVV10, 0.33 (29%) in optB88-vdW and 0.29 (25%) in RPBE. In rev-vdW-DF2, all of them were too strong. RPBE's error is mostly that of NH₃ and two alkanes, which it binds too weakly or not at all. In rev-vdW-DF2, 7 differences between them of over 0.2 eV (0.61 on average) were 25% off, and 100% had the right sign. So rev-vdW-DF2 missed our pass mark (0.2 eV and 25%, with differences under 50% off and 85% right in sign). Trends between faces are barely tested. No measured case had a halogen, a precursor or a large ligand, or was on Mo or a compound."], "members": [{"member": "Ru(10-11)", "rev-vdW-DF2": 5.94, "r²SCAN+rVV10": 6.69, "optB88-vdW": 6.15, "RPBE": 9.69}, {"member": "Ru(10-15)", "rev-vdW-DF2": 6.32, "r²SCAN+rVV10": 7.12, "optB88-vdW": 6.58, "RPBE": 9.93}], "agreement": {"margin": 0.05, "all methods but RPBE": {"on_each_member's_sign": {"agree": 2, "disagree": 0}, "on_each_pair's_order": {"agree": 1, "disagree": 0}}, "all methods": {"on_each_member's_sign": {"agree": 2, "disagree": 0}, "on_each_pair's_order": {"agree": 1, "disagree": 0}}, "r²SCAN+rVV10 against rev-vdW-DF2": {"on_each_member's_sign": {"agree": 2, "disagree": 0}, "on_each_pair's_order": {"agree": 1, "disagree": 0}, "mean_difference": 0.775, "mean_absolute_difference_as_percent_of_the_mean_size": 12.6, "mean_absolute_difference_in_changes_between_members_as_percent_of_their_mean_size": 13.2}, "optB88-vdW against rev-vdW-DF2": {"on_each_member's_sign": {"agree": 2, "disagree": 0}, "on_each_pair's_order": {"agree": 1, "disagree": 0}, "mean_difference": 0.235, "mean_absolute_difference_as_percent_of_the_mean_size": 3.8, "mean_absolute_difference_in_changes_between_members_as_percent_of_their_mean_size": 13.2}, "RPBE against rev-vdW-DF2": {"on_each_member's_sign": {"agree": 2, "disagree": 0}, "on_each_pair's_order": {"agree": 1, "disagree": 0}, "mean_difference": 3.68, "mean_absolute_difference_as_percent_of_the_mean_size": 60.0, "mean_absolute_difference_in_changes_between_members_as_percent_of_their_mean_size": 36.8}}}]}